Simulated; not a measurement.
{"formula": "Na2Se2", "space_group": "P-62m", "property": "band gap", "method": {"name": "HSE06, without phonons or spin–orbit coupling, but for the values that name the coupling", "program": "dft", "known_error": "In our tests on 27 semiconductors to which it gave under 1 eV, HSE06 missed the measured gap by 0.2 eV on average."}, "notes": ["The change that spin–orbit coupling makes to the gap is from HSE06 made self-consistent with it.", "In our tests on 16 gaps under 4 eV, HSE06 with the coupling was 0.2 eV narrower than measured on average, and it can be 1 eV narrower in an ionic crystal."], "caution": "The crystal's structure or ground state is in some doubt; see the notes after the results.", "values": {"band_gap_eV": 0.82, "gap_type": "indirect", "valence_top_at": "Γ", "conduction_bottom_at": "A", "least_direct_gap_eV": 1.88, "least_direct_gap_at": "A", "band_gap_with_spin_orbit_eV": 0.67, "least_direct_gap_with_spin_orbit_eV": 1.76}, "structure": {"cell": {"a": 7.905, "c": 5.626}, "sites": [["Na", "3f", 0.318, 0, 0], ["Na", "3g", 0.6516, 0, 0.5], ["Se", "2e", 0, 0, 0.285], ["Se", "4h", "1/3", "2/3", 0.2165]], "relaxed_in": "r²SCAN+rVV10", "starting_structure": "a guess, made by putting other elements into another crystal's structure, and relaxing or resizing it with learned potentials"}, "ground_state": {"method": "r²SCAN+rVV10", "program": "dft", "energy_above_hull_meV_per_atom": 20, "band_gap_eV": 0.22, "magnetic_order": "none"}, "notes_on_the_results": {"notes": ["The remaining notes are on the crystal's structure and ground state.", "The crystal lies 20 meV per atom above another structure of this formula, one from the Materials Project in space group P6_3/mmc."]}, "run_times": {"this_property": ["HSE06 single point with band energies, 3 runs (12 atoms): from 30 s (3×3×3 k-mesh, bands at 4 k-points) to 53 s (80 k-points, bands at 4 k-points) on 16 vCPUs (Intel Xeon), summing to 1.9 min.", "r²SCAN+SOC single point with band energies (12 atoms, 80 k-points, with a search for the band edges over many further k-points): 30 s on 16 vCPUs (Intel Xeon).", "HSE06+SOC single point (12 atoms, 36 k-points): 2.8 min on 16 vCPUs (Intel Xeon).", "r²SCAN single point, 2 runs (12 atoms): 19 s (36 k-points) and 20 s (175 k-points) on 4 vCPUs (Intel Xeon).", "r²SCAN single point with band energies (12 atoms, 96 k-points, bands at 69 k-points): 23 s on 16 vCPUs (Intel Xeon).", "r²SCAN single point with band energies (12 atoms, 96 k-points, bands at 6 k-points): 17 s on 4 vCPUs (Intel Xeon).", "Together these used 94 vCPU-minutes."]}}